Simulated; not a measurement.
{"series": "MoCp(CO)* (Cp is cyclopentadienyl, C5H5), on the clean faces of conductors", "what_changes": "the face", "about": "These values are gathered from the members' own records, and the series may have further members that aren't given here. A pair of members is compared in the methods that have both. The methods disagree on it if two put it in opposite orders, each by more than any stated margin, and it's otherwise too close to tell if one is within that margin. Signs are counted likewise. A percentage is null where the mean size is within the margin. Agreement between methods doesn't show that they're right.", "quantities": [{"quantity": "the energy of Mo(solid) + 6 CH4(g) + H2O(g) → MoCp(CO)* + 10.5 H2(g), in eV", "methods_and_checks": ["Plane-wave PAW DFT. rev-vdW-DF2 made the structures and vibrations, from starts that learned potentials proposed, and r²SCAN+rVV10, optB88-vdW and RPBE are single points on those structures. optB88-vdW is close kin to rev-vdW-DF2, so their agreement shows little, and RPBE has no dispersion, so it binds large fragments too weakly. A star marks what is adsorbed. Each fragment is alone in its cell on a clean face, where a film that grows is crowded and rough. Energies are electronic, with no zero-point energy unless they say so. Against 9 binding energies of H, O and small molecules on Ru, Rh and Ir, derived from measurements, the mean absolute error was 0.33 eV (29% of the mean size) in rev-vdW-DF2, 0.49 (43%) in r²SCAN+rVV10, 0.33 (29%) in optB88-vdW and 0.29 (25%) in RPBE. In rev-vdW-DF2, all of them were too strong. RPBE's error is mostly that of NH₃ and two alkanes, which it binds too weakly or not at all. In rev-vdW-DF2, 7 differences between them of over 0.2 eV (0.61 on average) were 25% off, and 100% had the right sign. So rev-vdW-DF2 missed our pass mark (0.2 eV and 25%, with differences under 50% off and 85% right in sign). Trends between faces are barely tested. No measured case had a halogen, a precursor or a large ligand, or was on Mo or a compound. In all 26 whole reactions that were checked against tabulated enthalpies (of metal halides, carbonyls and RuO₄), all four methods put the way from the gaseous precursor to the film too far uphill, by a mean 1.6 to 1.9 eV a molecule (47% to 57% of the mean size). Their spread doesn't show this error, and how it's shared among the steps is unknown."], "members": [{"member": "Mo(110)", "note": "It has a ring that lies on the slab, and holds its Mo by only one carbon, so it's well on the way to splitting. ", "rev-vdW-DF2": 4.87, "r²SCAN+rVV10": 5.54, "optB88-vdW": 4.95, "RPBE": 7.32}, {"member": "Mo(111)", "note": "It has a ring that lies on the slab, and holds its Mo by only one carbon, so it's well on the way to splitting.", "rev-vdW-DF2": 4.6, "r²SCAN+rVV10": 5.22, "optB88-vdW": 4.57, "RPBE": 6.77}, {"member": "Mo(321)", "rev-vdW-DF2": 3.83, "r²SCAN+rVV10": 4.4, "optB88-vdW": 3.86, "RPBE": 6.02}], "agreement": {"margin": 0.05, "all methods but RPBE": {"on_each_member's_sign": {"agree": 3, "disagree": 0}, "on_each_pair's_order": {"agree": 3, "disagree": 0}}, "all methods": {"on_each_member's_sign": {"agree": 3, "disagree": 0}, "on_each_pair's_order": {"agree": 3, "disagree": 0}}, "r²SCAN+rVV10 against rev-vdW-DF2": {"on_each_member's_sign": {"agree": 3, "disagree": 0}, "on_each_pair's_order": {"agree": 3, "disagree": 0}, "mean_difference": 0.62, "mean_absolute_difference_as_percent_of_the_mean_size": 14.0, "mean_absolute_difference_in_changes_between_members_as_percent_of_their_mean_size": 9.6}, "optB88-vdW against rev-vdW-DF2": {"on_each_member's_sign": {"agree": 3, "disagree": 0}, "on_each_pair's_order": {"agree": 3, "disagree": 0}, "mean_difference": 0.0267, "mean_absolute_difference_as_percent_of_the_mean_size": 1.1, "mean_absolute_difference_in_changes_between_members_as_percent_of_their_mean_size": 10.6}, "RPBE against rev-vdW-DF2": {"on_each_member's_sign": {"agree": 3, "disagree": 0}, "on_each_pair's_order": {"agree": 3, "disagree": 0}, "mean_difference": 2.27, "mean_absolute_difference_as_percent_of_the_mean_size": 51.2, "mean_absolute_difference_in_changes_between_members_as_percent_of_their_mean_size": 26.9}}}]}